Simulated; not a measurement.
{"formula": "Ba5Sb2O9(O2)", "space_group": "C2/c", "property": "electric field gradients and quadrupole couplings", "method": {"name": "r²SCAN", "program": "dft", "known_error": "In our tests on 74 crystals, 83 quadrupole couplings of various elements lay typically 10% from the measured ones, and within 25% four times in five, though small ones can be far off."}, "notes": ["The gradients are for atoms at rest. Vzz is the tensor's principal value of largest size. A coupling is the size of eQVzz/h, for the isotope's tabulated quadrupole moment Q (Stone, IAEA, INDC(NDS)-0833, 2021). A site's number counts its element's sites in the structure's order.", "Spin–orbit coupling is left out, which can move the gradients at and beside Sb. In our tests it moved some heavy elements' by next to nothing, and Bi's in Bi₂Se₃ by over half.", "The remaining notes are on the crystal's structure and ground state.", "The gap in r²SCAN is typically 20 to 30% too narrow, by our tests."], "structure": {"cell": {"a": 6.087, "b": 10.504, "c": 18.36, "beta": 91.73}, "sites": [["Ba", "4e", 0, 0.1629, 0.25], ["Ba", "8f", -0.0004, 0.4998, 0.3645], ["Ba", "8f", 0.0083, 0.1641, 0.4775], ["Sb", "8f", 0.01, 0.1677, 0.6715], ["O", "4e", 0, 0.6871, 0.25], ["O", "8f", 0.0221, 0.0061, 0.6221], ["O", "8f", 0.1053, 0.4635, 0.5003], ["O", "8f", 0.2136, 0.2452, 0.891], ["O", "8f", 0.2158, 0.0984, 0.7559], ["O", "8f", 0.242, 0.2542, 0.3741]], "relaxed_in": "r²SCAN", "starting_structure": "a guess, made by putting other elements into another crystal's structure, and relaxing or resizing it with learned potentials"}, "values": {"sites": {"Ba1": {"Vzz_1e21_V_per_m2": -7.67, "asymmetry": 0.76, "isotope": "137Ba", "quadrupole_coupling_size_MHz": 43.8, "highest_NQR_line_MHz": 23.9}, "Ba2": {"Vzz_1e21_V_per_m2": -10.5, "asymmetry": 0.37, "isotope": "137Ba", "quadrupole_coupling_size_MHz": 60.2, "highest_NQR_line_MHz": 30.8}, "Ba3": {"Vzz_1e21_V_per_m2": -15.7, "asymmetry": 0.55, "isotope": "137Ba", "quadrupole_coupling_size_MHz": 89.5, "highest_NQR_line_MHz": 46.9}, "Sb": {"Vzz_1e21_V_per_m2": 4.05, "asymmetry": 0.34, "Vzz_axis": "at 57° to its shortest bond (to O)", "isotope": "121Sb", "quadrupole_coupling_size_MHz": 53.2, "highest_NQR_line_MHz": 15.6}, "O1": {"Vzz_1e21_V_per_m2": -6.95, "asymmetry": 0.54, "isotope": "17O", "quadrupole_coupling_size_MHz": 4.3, "highest_NQR_line_MHz": 1.23}, "O2": {"Vzz_1e21_V_per_m2": 8.04, "asymmetry": 0.02, "isotope": "17O", "quadrupole_coupling_size_MHz": 4.98, "highest_NQR_line_MHz": 1.49}, "O3": {"Vzz_1e21_V_per_m2": 29.6, "asymmetry": 0.01, "isotope": "17O", "quadrupole_coupling_size_MHz": 18.3, "highest_NQR_line_MHz": 5.5}, "O4": {"Vzz_1e21_V_per_m2": 8.09, "asymmetry": 0.08, "isotope": "17O", "quadrupole_coupling_size_MHz": 5.01, "highest_NQR_line_MHz": 1.5}, "O5": {"Vzz_1e21_V_per_m2": -6.96, "asymmetry": 0.46, "isotope": "17O", "quadrupole_coupling_size_MHz": 4.31, "highest_NQR_line_MHz": 1.24}, "O6": {"Vzz_1e21_V_per_m2": 8.1, "asymmetry": 0.03, "isotope": "17O", "quadrupole_coupling_size_MHz": 5.01, "highest_NQR_line_MHz": 1.5}}}, "ground_state": {"method": "r²SCAN", "program": "dft", "energy_above_hull_meV_per_atom": 0, "magnetic_order": "none"}, "notes_on_the_results": {"notes": ["By Löwdin's projections, Sb's p orbital along the axis of Vzz holds 0.61 electrons, and the two across it 0.61 each on average. These counts move charge from anions to cations, so they compare only between sites with like neighbours, and to about 0.03 electron. In our tests an imbalance of under 0.2 electron followed the gradient poorly."]}, "run_times": {"this_property": ["r²SCAN single point with electric field gradients (36 atoms, 64 k-points): 16 s on 16 vCPUs (AMD EPYC).", "r²SCAN single point (36 atoms, 64 k-points): 25 s on 16 vCPUs (AMD EPYC).", "Together these used 11 vCPU-minutes."]}}